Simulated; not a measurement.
{"formula": "TiAs", "space_group": "P6_3/mmc", "property": "surface energy and work function", "of": {"face": "(0 0 0 1)", "termination": "half a plane of As, with Ti at 1.51 Å beneath it as cut"}, "method": {"name": "r²SCAN on a slab", "program": "dft", "known_error": "In our r²SCAN tests, work functions were 0.2 eV too low on average and up to 0.7 (37 faces of 16 crystals), and five elements' mean surface energies within 21% of measurement; compounds' are untested."}, "notes": ["The surface stress is rough: in our test on one face of a metal, it went from 0.8 to 1.9 N/m with the mesh and the thickness.", "The cut leaves half of one plane on each side, and a face that ends in a whole plane can have very different values.", "The cut breaks 25.7 Ti–As (2.60 Å) and 8.6 Ti–Ti (3.02 Å) bonds per nm², for the two new faces together.", "The slab is bare and stoichiometric. A learned potential (PET-OMat) chose its cut and starting positions, from which r²SCAN relaxed it. A reconstruction may have been missed, and no other thickness was tried."], "structure": {"cell": {"a": 3.672, "c": 6.039}, "sites": [["Ti", "2a", 0, 0, 0], ["As", "2c", "1/3", "2/3", 0.25]], "relaxed_in": "r²SCAN", "starting_structure": "a calculated one from the Materials Project", "slab": {"atoms": 24, "thickness_A": 18.1, "surface_cell": {"a": 3.67, "b": 6.36, "gamma": 90.0}}}, "values": {"surface_energy_J_per_m2": 1.92, "work_function_eV": 4.86, "tensile_surface_stress_averaged_over_directions_N_per_m": 1.5, "outer_atoms_move_out_from_slab_middle_A": {"As": -0.04}}, "ground_state": {"method": "r²SCAN", "program": "dft", "energy_above_hull_meV_per_atom": 7, "magnetic_order": "none"}, "notes_on_the_results": {"notes": ["The remaining notes are on the crystal's structure and ground state.", "The crystal lies 7 meV per atom above another structure of this formula, one from the Materials Project in space group P6_3/mmc too but with its atoms arranged differently."]}, "run_times": {"this_property": ["The learned potential PET-OMat, first guess at the structure, which DFT may not use (4 atoms): 11 s on 4 vCPUs (AMD EPYC).", "The learned potential PET-OMat, screening and relaxations of candidate slabs, 3 runs (at most 112 atoms): from 24 s (1 face) to 87 s (13 faces) on 16 vCPUs (Intel Xeon), summing to 2.4 min.", "r²SCAN relaxation in a fixed cell, 2 runs (cell with vacuum): 20 s (20 atoms, 60 k-points, 4 steps) and 97 s (48 atoms, 30 k-points, 6 steps) on 16 vCPUs (Intel Xeon).", "r²SCAN single point, 3 runs: from 19 s (4 atoms, 2,835 k-points) to 2.5 min (20 atoms, 135 k-points, cell with vacuum) on 4 vCPUs, summing to 3.7 min.", "r²SCAN single point, 2 runs: 27 s (8 atoms, 1,485 k-points) and 1.9 min (48 atoms, 64 k-points, cell with vacuum) on 16 vCPUs (AMD EPYC).", "r²SCAN relaxation in a fixed cell, 2 runs (24 atoms, 60 k-points, cell with vacuum, 4 steps): 43 to 89 s each on 16 vCPUs (Intel Xeon).", "r²SCAN single point, 2 runs (24 atoms, cell with vacuum): 55 s (135 k-points) and 2.2 min (120 k-points) on 16 vCPUs (Intel Xeon).", "r²SCAN single point (4 atoms, 2,880 k-points): 50 s on 4 vCPUs (Intel Xeon).", "Together these used 3.5 vCPU-hours.", "These runs were for 4 cuts of its faces together."]}}